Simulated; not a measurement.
{"formula": "SrNH", "space_group": "Pnma", "property": "point defect", "of": {"defect": "C on N's site"}, "method": {"name": "r²SCAN supercell at one k-point, searched from several starting structures in PBEsol, relaxed in VASP, given its energies by single points in our DFT code, corrected for its size, and set against HSE06's band edges", "program": "VASP 6.6.1 for the supercells' structures, with our DFT code for their energies, our DFT code for the band edges and the permittivity, and pydefect 0.10.1 for the correction", "known_error": "Twenty-four acceptors' levels were 0.26 eV from measured ones on average, and mostly too deep; formation energies were 0.5 eV off for Schottky and Frenkel pairs, nearly all in halides, and a like calculation of neutral oxygen vacancies was 0.8 eV off. All those tests but the oxygen vacancies' had VASP's energies for the supercells, and not our DFT code's. The cells weren't relaxed again in our DFT code, which would usually change the energies only slightly. A capture's relaxation and emission peak are more sensitive to that."}, "notes": ["Charges from +3 to −1 were calculated, in a supercell of 72 atoms whose images lie 10.2 Å apart. There, at one mean-value k-point, away from Γ, VASP relaxed 18 defect structures with PBEsol, and then, with r²SCAN, the best at each charge that the defect held. A relaxation stops, often at its first step in the second functional, once it is predicted to gain under 4 meV more in the first or 8 meV in the second, and that gain is counted. One that runs out of steps may have up to 50 meV left. The size correction (after Kumagai and Oba) uses a static permittivity of 18 to 45 by axis.", "The remaining notes are on the crystal's structure and ground state.", "The gap in r²SCAN is typically 20 to 30% too narrow, by our tests."], "caution": "Some of these results are doubtful; see the notes after them.", "values": {"host_band_gap_eV": 3.17, "stable_charges": null, "transition_levels": [{"charges": "+3/+2", "above_valence_band_eV": null, "below_conduction_band_eV": null}, {"charges": "+2/+1", "above_valence_band_eV": null, "below_conduction_band_eV": null}, {"charges": "+1/0", "above_valence_band_eV": null, "below_conduction_band_eV": null}, {"charges": "0/-1", "above_valence_band_eV": 1.71, "below_conduction_band_eV": 1.46}], "formation_energy_with_fermi_level_at_valence_band_top_eV": {"+3": null, "+2": null, "+1": null, "0": 3.3, "-1": 5.01}, "formation_energy_with_fermi_level_in_mid_gap_eV": null, "growth_for_these_energies": {"favours_the_defect": "most", "chemical_potentials_from_elements_at_0_K_eV": {"C": -1.03, "N": -1.15}, "in_equilibrium_with": ["H₂ gas at 1000 K and 1 bar", "solid Sr₂NH from the Materials Project", "solid SrCN₂ from the Materials Project"]}, "unpaired_electrons": {"+3": null, "+2": null, "+1": 0, "0": 1, "-1": 0}, "capture_of_a_carrier": {"charge_before": -1, "captures": "hole", "zero_phonon_line_eV": 1.71, "relaxation_energy_eV": 0.69, "mean_phonon_energy_meV": 47, "huang_rhys_factor": 14.9, "classical_barrier_to_nonradiative_capture_eV": 0.38, "emission_peak_if_radiative_eV": 1.02, "emission_width_at_300_K_eV": 0.5}}, "structure": {"cell": {"a": 7.535, "b": 3.945, "c": 5.6}, "sites": [["Sr", "4c", 0.1472, 0.25, 0.1918], ["N", "4c", 0.1156, 0.25, 0.7371], ["H", "4c", 0.018, 0.25, 0.6084]], "relaxed_in": "r²SCAN", "starting_structure": "a calculated one from the Materials Project"}, "ground_state": {"method": "r²SCAN", "program": "our DFT code", "energy_above_hull_meV_per_atom": 0, "magnetic_order": "none"}, "notes_on_the_results": {"notes": ["Aligned by the mean electrostatic potential, HSE06's valence-band top lies 0.55 eV below r²SCAN's, and its conduction-band bottom 0.23 eV above r²SCAN's, whose gap is 2.38 eV with the supercell's settings. Unless it is said below, a deep level stays put while those edges move, so its depth changes by that edge's shift.", "The formation energies and levels are from single points in our DFT code with r²SCAN, at the same k-point, on the structures that VASP relaxed: the perfect cell's and the defect's at charges of +3, +2, +1, 0 and −1. The elements' energies are our DFT code's too, as the chemical potentials are. The structures, the spins, the orbitals that decide which states count and the relaxation that follows a capture are VASP's. So are r²SCAN's own gap and band edges above.", "At a charge of −1, it has 1 H at 1.13 Å, where N had 1 H at 1.03 Å. At a charge of 0, with one unpaired electron and 75% of the atoms' spin on one C, it has 1 H at 1.12 Å, where N had 1 H at 1.03 Å. At a charge of +2, with one unpaired electron and 81% of the atoms' spin on one C and one N, it has 1 H at 1.12 Å, where N had 1 H at 1.03 Å, and lies 0.5 Å off the site, and one N atom has moved 1.8 Å towards the defect's site. At a charge of +3, it has 1 H at 1.14 Å and 1 N at 1.31 Å, where N had 1 H at 1.03 Å, and lies 0.5 Å off the site, and one N atom has moved 1.9 Å towards the defect's site.", "At a charge of −1 the defect can capture a hole from the valence-band top, which frees 1.71 eV. The atoms then move, by 2.0 amu^½ Å in mass-weighted distance, and give 0.69 eV to phonons, so the emission peaks at 1.02 eV. Of that relaxation, 0.40 eV is the correction for the cell's size, mostly for the ions' polarisation beyond it. The motion and its forces are only those within the cell. By the forces that set off that motion, the phonons' mean energy is 47 meV, and so the Huang–Rhys factor is 15. That makes the band 0.42 eV wide at half its height in the cold, and 0.50 eV at 300 K. The two states' parabolas cross 0.38 eV up, which is the classical barrier to capture without light. Any error in HSE06's gap passes into these energies. Stiff modes rule the phonons' mean energy, so the Huang–Rhys factor is a lower bound. In our tests in GaN, this method's emission peaks were 0.15 to 0.9 eV too low.", "The closed shell at a charge of +1 came out unstable beside a stable open one, from whose structure it wasn't started. So a lower form or spin of it may have been missed, and its energy and levels aren't settled. That charge may be the lowest in mid-gap, so the energy there isn't settled.", "These numbers aren't settled, and are only for information. With the Fermi level at the valence-band top, the formation energy came out at 2.48 eV at a charge of +1.", "H₂ and N₂ are taken as no richer than at 1000 K and 1 bar, and all else is at 0 K. With the Fermi level near enough to the valence-band top its energy is below zero, so it would form until it had pushed the Fermi level back.", "Its structure at a charge of +1 isn't described here, and may differ by bonds that are broken or made. Only the nearest neighbours are listed, so longer bonds may be left out. HSE06 often makes so wide a gap too narrow, by a few tenths of an eV or, in the widest, by over 2 eV, so levels may lie further from one edge or both than is given, and one just inside the true gap may be missed. The edges' error also passes into the formation energies of charged states, and of those with a shallow or localised carrier.", "With two or more holes, this defect may have a lower structure than the search found, since the atoms around it can then bond or move in more ways than were tried. So the values that this is likeliest to change aren't given, and the others are for the structures that were found.", "The remaining notes are on the crystal's structure and ground state.", "Learned potentials relaxed some other structures of this formula and put them higher, and DFT didn't calculate them, so one may still be lower."]}, "run_times": {"this_property": ["Our DFT code, r²SCAN single point (12 atoms, 48 k-points): 6 s on 4 vCPUs (Intel Xeon).", "Our DFT code, HSE06 single point with band energies (12 atoms, 64 k-points, bands at 1 k-point): 32 s on 16 vCPUs (AMD EPYC).", "Our DFT code, r²SCAN single point with band energies (12 atoms, 108 k-points, bands at 4 k-points): 8 s on 4 vCPUs (Intel Xeon).", "Our DFT code, r²SCAN DFPT Γ-point phonons, permittivity and Born charges with their ground state (12 atoms, 96 k-points, further k-points of its own for the field's response): 24 s on 16 vCPUs (AMD EPYC).", "pydefect, finite-size charge corrections, 23 runs: 2 to 5 s each on 4 vCPUs, summing to 59 s.", "Our DFT code, r²SCAN single point, 6 runs (72 atoms, 1 k-point): from 17 s (charged cell) to 56 s (spin-polarised) on 4 vCPUs (Intel Xeon), summing to 2.9 min.", "Its runs, timed or not, include those on the perfect crystal, and any on an element, but not those behind its hull of competing phases."]}}